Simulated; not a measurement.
{"property": "how strain changes a point defect's energies", "host": "bcc Nb", "formula": "Nb", "defect": "Ir on a site of Nb", "symbol": "Ir_Nb", "method": "Plane-wave PAW DFT, in a supercell of 128 sites with 6×6×6 k-points, Methfessel–Paxton smearing of 0.2 eV and the defect's own symmetry, at 0 K and without vibrations, dispersion or spin–orbit coupling. It started on that site and was rattled and relaxed, and no other site was searched. PBEsol relaxed the atoms to 0.005 eV/Å without strain, and to 0.01 at each strain of the series. r²SCAN and RPBE each moved the atoms again, without strain. Each method has its own lattice and elastic constants, and its cutoff's middle is 390 eV in PBEsol, 570 eV in r²SCAN and 390 eV in RPBE. Each relaxed cell was searched for lower electronic states of that symmetry. A strained one starts from the unstrained structure and magnetic order, so another form may come lower under strain. Dipoles come from the stress less the perfect supercell's, averaged over the defect's own symmetry.", "known_error": "On about 4×4×4 k-points the main method (PBEsol, or RPBE in Fe, Co and Ni) missed 63 measured volumes of solutes and vacancies in elemental metals by just over 25% of their mean size on average, with every clear sign right, which narrowly fails a mark that was set beforehand. It was worst in iron and for both vacancies that were checked, whose contractions came out about twice the measured ones. No compound was checked. The series' departures from straight lines depend on the k-mesh, and are unsure.", "definitions": "Strain and stress are positive in tension. The conventional cell's a lies along x and its b in the plane of x and y, and tensors are listed as xx, yy, zz, yz, xz and xy. The elastic dipole is minus the formation energy's slope in the strain, with the atoms' chemical potentials fixed. The relaxation volume is that energy's slope in the pressure, where 1 Å³ is 6.24 meV/GPa. It's the crystal's change of volume at a fixed number of sites. An atom's listed neighbours are only its nearest, and may leave out bonds that are over about a tenth longer. Under biaxial strain the crystal is a film on the named plane with a free face, and under uniaxial stress a bar along the named direction with free sides, both by linear elasticity.", "notes": ["PBEsol's C44 for niobium is about half the measured one.", "At some strains the program doubted the state or energy of the defect (unfinished search for lower states)."], "host_crystal": {"space_group": "Im-3m", "a_b_c_Å": {"PBEsol": [3.271, 3.271, 3.271], "r²SCAN": [3.303, 3.303, 3.303], "RPBE": [3.329, 3.329, 3.329]}, "volume_per_atom_Å3": {"PBEsol": 17.51, "r²SCAN": 18.02, "RPBE": 18.45}, "bulk_modulus_GPa": {"PBEsol": 182, "r²SCAN": 175, "RPBE": 163}, "elastic_constants_in_PBEsol_GPa": {"C11": 265, "C12": 141, "C44": 15}}, "structure_in_PBEsol": {"point_group_within_0.04_Å": "m-3m", "in_words": "One Ir has 8 Nb at 2.80 Å, and lies on a site of Nb, which in the perfect crystal has 8 neighbours at a mean 2.83 Å.", "nearest_atoms_Å": ["Ir 0.00 0.00 0.00", "Nb 1.62 1.62 -1.62", "Nb -1.62 -1.62 1.62", "Nb -1.62 -1.62 -1.62", "Nb -1.62 1.62 -1.62", "Nb 1.62 1.62 1.62", "Nb 1.62 -1.62 -1.62", "Nb 1.62 -1.62 1.62", "Nb -1.62 1.62 1.62"]}, "Bader_charges_and_volumes_in_PBEsol": "Ir -1.72 e and 22.2 Å³", "elastic_dipole_eV": {"PBEsol": [-5.9, -5.9, -5.9, 0.0, 0.0, 0.0], "r²SCAN": [-6.3, -6.3, -6.3, 0.0, 0.0, 0.0], "RPBE": [-5.8, -5.8, -5.8, 0.0, 0.0, 0.0]}, "relaxation_volume_Å3": {"PBEsol": -5.1, "r²SCAN": -5.8, "RPBE": -5.7}, "slopes_of_the_formation_energy": {"meV_per_%_of_biaxial_strain": {"(1 1 0)": {"PBEsol": 29, "r²SCAN": 29, "RPBE": 30}}, "meV_per_%_of_strain_under_uniaxial_stress": {"[1 0 0]": {"PBEsol": 18, "r²SCAN": 19, "RPBE": 17}}}, "agreement_of_the_methods": "Each of the defect's volumes and slopes has 3 methods. Of the 3 that aren't close to zero, they agree on every sign, and their range is a median 8% of the largest size.", "series_in_PBEsol": {"hydrostatic_pressure": {"volume_change_%": [-1.5, 0.0, 1.5], "pressure_GPa": [2.82, 0.0, -2.65], "defect": {"change_in_formation_energy_meV": [-88, 0, 88], "mean_distance_from_Ir_to_its_8_nearest_Nb_Å": [2.789, 2.8, 2.812]}}, "biaxial_strain_on_(1 1 0)": {"strain_%": [-2.0, -1.0, 0.0, 1.0, 2.0], "stress_GPa": [-2.98, -1.47, 0.0, 1.09, 1.8], "volume_change_per_unit_strain": 0.49, "defect": {"change_in_formation_energy_meV": [-41, -27, 0, 30, 84], "mean_distance_from_Ir_to_its_8_nearest_Nb_Å": [2.792, 2.796, 2.8, 2.804, 2.807]}}, "uniaxial_stress_along_[1 0 0]": {"strain_%": [-1.0, 0.0, 1.0], "stress_GPa": [-1.64, 0.0, 1.69], "volume_change_per_unit_strain": 0.3, "defect": {"change_in_formation_energy_meV": [-19, 0, 17], "mean_distance_from_Ir_to_its_8_nearest_Nb_Å": [2.798, 2.8, 2.802]}}}, "run_times": ["PBEsol relaxation, in the DFT code (128 atoms): 155 s on 32 vCPUs (AMD EPYC).", "PBEsol relaxation and search for lower states of the perfect supercell, in the DFT code (128 atoms): 96 s on 32 vCPUs (AMD EPYC).", "PBEsol relaxation and search for lower states, in the DFT code, in which at least one calculation stopped for want of memory (128 atoms): 3,662 s on 32 vCPUs (Intel Xeon).", "PBEsol relaxation and search for lower states, in the DFT code (128 atoms): 944 s on 32 vCPUs (AMD EPYC).", "PBEsol relaxations and searches for lower states under strain of the perfect supercell, in the DFT code, 3 runs (128 atoms): 195 to 1,196 s each on 32 vCPUs (AMD EPYC).", "PBEsol relaxations and searches for lower states under strain, in the DFT code, in which at least one calculation stopped for want of memory, 5 runs (128 atoms): 510 to 4,178 s each on 32 vCPUs (AMD EPYC, Intel Xeon).", "PBEsol relaxations and searches for lower states under strain, in the DFT code (128 atoms): 1,746 s on 32 vCPUs (AMD EPYC).", "r²SCAN relaxation and search for lower states of the perfect supercell, in the DFT code (128 atoms): 273 s on 32 vCPUs (AMD EPYC 9755).", "r²SCAN relaxation and search for lower states, in the DFT code (128 atoms): 895 s on 32 vCPUs (AMD EPYC 9755).", "RPBE relaxation and search for lower states of the perfect supercell, in the DFT code (128 atoms): 129 s on 32 vCPUs (AMD EPYC).", "RPBE relaxation and search for lower states, in the DFT code (128 atoms): 371 s on 32 vCPUs (AMD EPYC 9755)."]}